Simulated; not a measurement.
{"formula": "Sc2ZnGa5", "space_group": "Pbam", "property": "electric field gradients and quadrupole couplings", "method": {"name": "r²SCAN", "program": "dft", "known_error": "In our tests on 74 crystals, 83 quadrupole couplings of various elements lay typically 10% from the measured ones, and within 25% four times in five, though small ones can be far off."}, "notes": ["The gradients are for atoms at rest. Vzz is the tensor's principal value of largest size. A coupling is the size of eQVzz/h, for the isotope's tabulated quadrupole moment Q (Stone, IAEA, INDC(NDS)-0833, 2021). A site's number counts its element's sites in the structure's order."], "caution": "Some of these results are doubtful; see the notes after them.", "values": {"sites": {"Sc": {"Vzz_1e21_V_per_m2": -0.05, "asymmetry": 0.5, "isotope": "45Sc", "quadrupole_coupling_size_MHz": 0.289, "highest_NQR_line_MHz": 0.06}, "Zn": {"Vzz_1e21_V_per_m2": 2.76, "asymmetry": 0.12, "isotope": "67Zn", "quadrupole_coupling_size_MHz": 8.14, "highest_NQR_line_MHz": 2.44}, "Ga1": {"Vzz_1e21_V_per_m2": 6.93, "asymmetry": 0.08, "Vzz_axis": "at 50° to its shortest bond (to Zn)", "isotope": "69Ga", "quadrupole_coupling_size_MHz": 28.7, "highest_NQR_line_MHz": 14.3}, "Ga2": {"Vzz_1e21_V_per_m2": 6.64, "asymmetry": 0.08, "Vzz_axis": "along c", "isotope": "69Ga", "quadrupole_coupling_size_MHz": 27.5, "highest_NQR_line_MHz": 13.7}, "Ga3": {"Vzz_1e21_V_per_m2": 6.79, "asymmetry": 0.07, "Vzz_axis": "at 47° to its shortest bond (to Zn)", "isotope": "69Ga", "quadrupole_coupling_size_MHz": 28.1, "highest_NQR_line_MHz": 14.1}}}, "structure": {"cell": {"a": 5.724, "b": 11.439, "c": 4.057}, "sites": [["Sc", "4g", 0.2414, 0.3721, 0], ["Zn", "2b", 0, 0, 0.5], ["Ga", "2d", 0, 0.5, 0.5], ["Ga", "4g", 0.24, 0.1212, 0], ["Ga", "4h", 0.0035, 0.7539, 0.5]], "relaxed_in": "r²SCAN", "starting_structure": "a calculated one from the Alexandria database"}, "ground_state": {"method": "r²SCAN", "program": "dft", "energy_above_hull_meV_per_atom": 0, "magnetic_order": "none"}, "notes_on_the_results": {"notes": ["By Löwdin's projections, Ga1's p orbital along the axis of Vzz holds 0.65 electrons, and the two across it 0.83 each on average; Ga2's p orbital along the axis of Vzz holds 0.68 electrons, and the two across it 0.83 each on average; Ga3's p orbital along the axis of Vzz holds 0.64 electrons, and the two across it 0.80 each on average. These counts move charge from anions to cations, so they compare only between sites with like neighbours, and to about 0.03 electron. In our tests an imbalance of under 0.2 electron followed the gradient poorly.", "At Sc and Zn, a coarser mesh of k-points may change the gradient by up to a quarter, or by 0.04 × 10²¹ V/m² where it is small."]}, "run_times": {"this_property": ["r²SCAN single point with electric field gradients, 2 runs (16 atoms): 13 s (324 k-points) and 24 s (704 k-points) on 16 vCPUs (AMD EPYC).", "r²SCAN single point (16 atoms, 324 k-points): 20 s on 16 vCPUs (AMD EPYC).", "Together these used 15 vCPU-minutes."]}}